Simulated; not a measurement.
{"formula": "SmTe", "space_group": "Fm-3m", "property": "relaxed structure and ground state", "method": {"name": "B3LYP", "program": "dft", "in_general": "The crystal is relaxed with density functional theory in a plane-wave PAW code, using B3LYP, a hybrid functional that was fitted to molecules, with a fifth of exact exchange, with spin. DFT starts from a learned potential's guess (PET-MAD or PET-OMat) where that lies near the starting structure, and from the starting structure too where the guess goes far. A few collinear magnetic orders are tried wherever a moment survives, and the relaxation keeps the starting symmetry unless such an order lowers it. All this is at 0 K, for perfectly ordered crystals, without zero-point energy, spin–orbit coupling, a Hubbard U or long-range dispersion forces. Here r²SCAN relaxes each crystal first and searches its magnetic orders. B3LYP then relaxes it again on a coarser k-mesh, and its energy is corrected to the usual mesh by the change that r²SCAN shows between the two. In HSE06, where we tested it, that leaves an error of about 2 meV per atom in an insulator, and up to 20 in a metal. Where both functionals give a crystal no moments and a gap of over 0.15 eV, and r²SCAN shows that the coarser mesh displaces its structure, that is corrected in the same way.", "caveats": ["Sm's 4f electrons are in the valence, without spin–orbit coupling or multiplets, so its moment is a spin moment alone. The real Sm²⁺ ion has no moment in its ground state, since its orbital moment cancels its spin. So the magnetic order here isn't real, though in our tests with r²SCAN+U it moved the gap by 0.5 eV.", "Spin–orbit coupling, which is left out, may narrow this gap. In our tests on 257 tellurides, pooled over methods from PBE and r²SCAN to hybrids and G₀W₀, it took 0.2 eV off the gap in the median, and up to 0.6.", "Its ground states have the 4f electrons of Sm in the valence, without multiplets, so a moment is a spin moment alone. The real Sm²⁺ ion has no moment in its ground state, since its orbital moment cancels its spin. So the magnetic order here isn't real, though in our tests with r²SCAN+U it moved the gap by 0.5 eV."]}, "notes": ["Sm's 4f electrons are in the valence, without spin–orbit coupling or multiplets, so its moment is a spin moment alone. The real Sm²⁺ ion has no moment in its ground state, since its orbital moment cancels its spin. So the magnetic order here isn't real, though in our tests with r²SCAN+U it moved the gap by 0.5 eV."], "caution": "Some of these results are doubtful; see the notes after them.", "structure": {"cell": {"a": 6.758}, "sites": [["Sm", "4a", 0, 0, 0], ["Te", "4b", 0.5, 0.5, 0.5]], "relaxed_in": "B3LYP", "starting_structure": "a measured one from the Crystallography Open Database", "before_relaxation": {"space_group": "Fm-3m", "cell": {"a": 6.58}, "sites": [["Sm", "4a", 0, 0, 0], ["Te", "4b", 0.5, 0.5, 0.5]]}}, "values": {"volume_Å3_per_atom": 38.57, "density_g_per_cm3": 5.98, "band_gap_eV": 1.06, "least_direct_gap_eV": 1.39, "magnetic_order": "ferromagnetic", "net_spin_moment_μB_per_formula_unit": 6.0, "largest_atomic_spin_moment_μB": 5.94}, "measured": ["Measured at an unlisted temperature: a = 6.580 Å (Miller et al., Proceedings of the Conference of Rare Earth Research, 2nd, Colorado, page 233, 1962; COD 1541234). The relaxed volume is 8.3% larger."], "notes_on_the_results": {"notes": ["Relaxed SmTe: space group Fm-3m, 2 atoms in the primitive cell, 38.57 Å³ per atom, 5.98 g/cm³", "Neighbours: Sm has 6 Te at 3.38 Å [SmTe₆ octahedron]. Te has 6 Sm at 3.38 Å.", "DFT ends in this structure both from the starting structure and from a learned potential's guess.", "Elemental Sm couldn't be calculated in B3LYP, so there is no formation energy.", "Magnetism: undecided, since the states that were compared may fill their orbitals differently. The results here are for the one that ends lowest, which is ferromagnetic, with a net moment of 6.00 μB per formula unit (μ₀M = 0.906 T). That doubt is from r²SCAN's search. The pairs that Te bridges at over 140° are Sm–Te–Sm at 6.76 Å (180°). The moments within atomic spheres, whose radii are about 0.4 of each atom's shortest bond and so grow with it, are Sm 5.94, Te −0.04 μB. This order is the lowest that a search in r²SCAN found from 13 collinear starts. r²SCAN ranked the orders without a gap, which changes the couplings, so an order that wasn't tried in B3LYP may lie lower. B3LYP didn't give both parallel and opposed spins in states that can be compared, so no energy between orders is given.", "B3LYP began from r²SCAN's result, and ran on a coarser k-mesh. r²SCAN makes this crystal a metal, unlike B3LYP, so it can't correct the energy for that mesh, which may leave it off by a few meV per atom.", "r²SCAN had relaxed the crystal to 34.84 Å³ per atom.", "Band gap (B3LYP): 1.06 eV, indirect, from Γ to X. Both edges belong to the majority spin. The least direct gap within one spin is 1.39 eV, at X. Spin–orbit coupling, which is left out, may narrow this gap. In our tests on 257 tellurides, pooled over methods from PBE and r²SCAN to hybrids and G₀W₀, it took 0.2 eV off the gap in the median, and up to 0.6. On this structure r²SCAN has no gap."]}, "run_times": {"this_calculation": ["The learned potential PET-OMat, first guess at the structure, which DFT may not use (2 atoms): 9 s on 4 vCPUs (AMD EPYC).", "r²SCAN single point, 19 runs (spin-polarised): from 3 s (2 atoms, 6×6×6 k-mesh) to 86 s (8 atoms, 256 k-points, light settings) on 4 vCPUs, summing to 5.1 min.", "r²SCAN single point (4 atoms, 1,400 k-points, spin-polarised): 39 s on 16 vCPUs (Intel Xeon).", "r²SCAN relaxation, 4 runs (2 atoms, spin-polarised): from 10 s (8×8×8 k-mesh, 3 steps) to 51 s (3,456 k-points, 4 steps) on 4 vCPUs (AMD EPYC), summing to 1.9 min.", "r²SCAN relaxation, 2 runs (4 atoms, spin-polarised, 4 steps): 66 s (1,400 k-points) and 75 s (1,728 k-points) on 16 vCPUs.", "r²SCAN+U single point, 11 runs (spin-polarised): from 2 s (2 atoms, 5×5×5 k-mesh) to 42 s (8 atoms, 256 k-points, light settings) on 4 vCPUs (AMD EPYC), summing to 2.2 min.", "r²SCAN+U single point (4 atoms, 1,728 k-points, spin-polarised): 15 s on 16 vCPUs (AMD EPYC).", "r²SCAN+U search for the lowest filling of the orbitals, 2 runs (2 atoms, 4×4×4 k-mesh, spin-polarised, light settings): 2 to 5 s each on 4 vCPUs (AMD EPYC).", "B3LYP single point, 5 runs (spin-polarised): from 47 s (2 atoms, 6×6×6 k-mesh) to 36 min (4 atoms, 432 k-points) on 16 vCPUs, summing to 47 min.", "PBEsol+U single point, 4 runs (spin-polarised): from 1 s (2 atoms, 4×4×4 k-mesh) to 4 s (4 atoms, 32 k-points) on 4 vCPUs (AMD EPYC), summing to 9 s.", "PBEsol+U search for the lowest filling of the orbitals, 2 runs (spin-polarised, light settings): 3 s (2 atoms, 4×4×4 k-mesh) and 23 s (4 atoms, 32 k-points) on 4 vCPUs (AMD EPYC).", "B3LYP relaxation (2 atoms, 864 k-points, spin-polarised, 4 steps): 5.0 min on 16 vCPUs (AMD EPYC).", "B3LYP relaxation, with its SCF unconverged, 2 runs (4 atoms, 432 k-points, spin-polarised): 3.9 to 5.8 min each on 16 vCPUs.", "r²SCAN single point with band energies, 2 runs (2 atoms, 14×14×14 k-mesh, spin-polarised): 42 s (bands at 5 k-points) and 53 s (bands at 108 k-points) on 4 vCPUs (Intel Xeon).", "B3LYP single point with band energies (2 atoms, 6×6×6 k-mesh, bands at 2 k-points, spin-polarised): 24 s on 16 vCPUs (AMD EPYC).", "Together these used 18 vCPU-hours."]}}